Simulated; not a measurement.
{"formula": "TcIBr3", "space_group": "Cc", "property": "effective masses", "method": {"name": "r²SCAN+rVV10 without spin–orbit coupling or phonons, as the bare bands' conductivity masses, averaged over each edge's carriers at 300 K", "program": "The DFT code and BoltzTraP2 26.3.1"}, "notes": ["A carrier's mass is the harmonic mean over directions.", "The distance to the next band is the least at one k-point, among the states within 0.1 eV of the edge.", "The masses are averaged over magnetic domains.", "Spin–orbit coupling on its heavy atoms can change the masses markedly.", "The moments are held in their order, which a real crystal may have lost at 300 K. Another order, even of nearly the same energy, can halve or double a heavy mass.", "The remaining notes are on the crystal's structure and ground state.", "Without a U, the gap in r²SCAN+rVV10 of a compound with moments on an open d shell can be several times too narrow.", "With spin–orbit coupling a gap in r²SCAN+rVV10 is usually too narrow, so it needn't be nearer the real one than the gap without.", "r²SCAN+rVV10 can choose the wrong magnetic order, or give one to a crystal that really has none."], "caution": "Some of these results are doubtful; see the notes after them.", "structure": {"cell": {"a": 7.506, "b": 15.547, "c": 6.373, "beta": 123.68}, "sites": [["Tc", "4a", 0, 0.0685, 0], ["I", "4a", 0.2557, 0.1818, 1.0051], ["Br", "4a", 0.2272, 0.0559, 0.4764], ["Br", "4a", 0.2625, 0.3256, 0.4949], ["Br", "4a", 0.2685, 0.4444, 0.0242]], "relaxed_in": "r²SCAN+rVV10", "starting_structure": "a calculated one from the Alexandria database"}, "values": {"electron_mass_mₑ": 5.9, "electron_masses_by_direction_mₑ": {"along c": 4.7, "along b": 4.9, "normal to the bc plane": 11}, "electron_density_of_states_mass_mₑ": 7.0, "effective_density_of_conduction_states_at_300_K_per_cm3": 4.6e+20, "distance_to_the_next_conduction_band_of_its_spin_eV": 0.0, "hole_mass_mₑ": 5.2, "hole_masses_by_direction_mₑ": {"at 3° from a": 3.4, "at 3° from the normal to the ab plane": 6.8, "along b": 7.5}, "hole_density_of_states_mass_mₑ": 6.9, "effective_density_of_valence_states_at_300_K_per_cm3": 4.5e+20, "distance_to_the_next_valence_band_of_its_spin_eV": 0.01}, "ground_state": {"method": "r²SCAN+rVV10", "program": "dft", "energy_above_hull_meV_per_atom": 6, "magnetic_order": "antiferromagnetic"}, "notes_on_the_results": {"notes": ["The magnetic cell is twice as large as the crystal's primitive cell. That folds the bands, so the next band can be the same one, brought from another wavevector."], "on_the_method": {"known_error": "We have no test on magnets or on bands as narrow as its electrons' and holes', whose masses depend strongly on the functional, and whose real carriers often hop as small polarons."}}, "run_times": {"this_property": ["r²SCAN+rVV10 single point with band energies, 6 runs (20 atoms, 72 k-points, spin-polarised): from 80 s (bands at 1 k-point) to 5.0 min (bands at 320 k-points) on 16 vCPUs, summing to 18 min.", "BoltzTraP2, band interpolation and Boltzmann transport (20 atoms, 24 bands, 486 irreducible k-points): 8 s on 4 vCPUs (Intel Xeon).", "Together these used 4.8 vCPU-hours."]}}